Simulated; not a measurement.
{"formula": "AuSnGeTe3", "space_group": "P2_1/m", "property": "Mössbauer parameters", "of": {"nucleus": "119Sn"}, "method": {"name": "r²SCAN+rVV10", "program": "dft", "known_error": "In our tests its isomer shifts missed 27 measured ones by 0.12 mm/s on average, and its splittings were typically a quarter off, and too large for tin(II)."}, "notes": ["The parameters are for atoms at rest. Velocities are for the γ ray of 23.87 keV. The splitting has the sign of eQVzz, for the excited level's tabulated quadrupole moment Q of −132 mb (Stone, IAEA, INDC(NDS)-0833, 2021).", "The isomer shift is against CaSnO₃ or SnO₂, from the density at the nucleus by a straight line that is fitted to the measured shifts of 27 sites. How well it ranks similar crystals hasn't been tested.", "Spin–orbit coupling is left out, which can move the gradients at and beside Au, Sn and Te. In our tests it moved some heavy elements' by next to nothing, and Bi's in Bi₂Se₃ by over half."], "values": {"sites": {"Sn": {"isomer_shift_mm_per_s": 3.16, "quadrupole_splitting_mm_per_s": 0.49, "Vzz_1e21_V_per_m2": -5.83, "asymmetry": 0.24, "Vzz_axis": "towards a neighbouring Au"}}}, "structure": {"cell": {"a": 8.373, "b": 4.318, "c": 9.304, "beta": 99.28}, "sites": [["Au", "2e", 0.1023, 0.25, 0.0076], ["Sn", "2e", 0.1554, 0.25, 0.6915], ["Ge", "2e", 0.6486, 0.25, 0.6419], ["Te", "2e", 0.1181, 0.25, 0.3658], ["Te", "2e", 0.5833, 0.25, 0.319], ["Te", "2e", 0.709, 0.25, 0.9556]], "relaxed_in": "r²SCAN+rVV10", "starting_structure": "a calculated one from the Alexandria database"}, "ground_state": {"method": "r²SCAN+rVV10", "program": "dft", "energy_above_hull_meV_per_atom": 58, "magnetic_order": "none"}, "notes_on_the_results": {"notes": ["By Löwdin's projections, Sn's valence shell holds 1.81 s and 2.09 p electrons, of which the p orbital along the axis of Vzz holds 0.76 electrons, and the two across it 0.67 each on average. These counts move charge from anions to cations, so they compare only between sites with like neighbours, and to about 0.03 electron. In our tests an imbalance of under 0.2 electron followed the gradient poorly. In a few test crystals an s electron was worth about +3.6 mm/s of shift, and a p electron −0.4."]}, "run_times": {"this_property": ["r²SCAN+rVV10 single point with electric field gradients, 2 runs (12 atoms): 16 s (252 k-points) and 23 s (560 k-points) on 16 vCPUs (AMD EPYC).", "r²SCAN+rVV10 single point (12 atoms, 252 k-points): 25 s on 16 vCPUs (AMD EPYC).", "Together these used 17 vCPU-minutes."]}}